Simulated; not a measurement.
{"material": "amorphous SiO₂/largely crystalline HfO₂ with an oxide layer of 75% Mo and 25% Te", "family": "dipole layers between amorphous silica and largely crystalline hafnia", "design": {"dopant": "Te", "codopant": "Mo", "share": 75}, "added_cations_1e14_per_cm2": {"Mo": 5.44, "Te": 1.81}, "method": "Learned potentials made this structure. NEP89 quenched the two films, and PET-MAD relaxed them, and then, with every mass set to 25 u, melted the middle of the stack at 5000 K, held it at 3200 K for 4.5 ps, cooled it to 1400 K in 9 ps and then to 100 K, and relaxed it. r²SCAN at 500 eV (PAW, Γ point, dipole correction) then relaxed it for up to 12 steps, towards 0.12 eV/Å. Atoms tagged 0 stayed where the potentials put them, and those tagged 2 moved as one body. The undoped stacks' and crystalline oxides' values were calculated beforehand in the DFT code, with the same PAW files. A threshold shift is the vacuum step of a blank, which is the same stack with a layer of HfO₂, less this stack's.", "check_against_measurements": "This method missed its check: for six elements, differences between mean shifts were 0.32 V off, where 0.25 was allowed and predicting no change gives 0.44. That supports a large change's direction, and not its size. The other quantities are unchecked. No measured shift was compared for Mo. No measured shift was compared for Te.", "limits": "There is no silicon channel, gate metal or fixed charge, and the layer was put at the interface by hand. The potentials have no explicit long-range electrostatics. PET-MAD's energies favour large dipoles more than r²SCAN's do, so it probably exaggerates differences between layers. The slab's free faces can set its gap. The melt's height is fixed by an assumed volume for each oxide, which the added thickness mostly repeats.", "note": "This is one small glass. Its step scatters from glass to glass by 0.6 to 1.2 V, depending on the layer, so only the mean of many is a prediction. A state's shares are as the DFT code divides it among the atoms, and another division would give other shares.", "zero_of_the_shifts": "The blank only adds HfO₂ to HfO₂, which should shift nothing, yet its vacuum step lies 0.26 ± 0.05 V from that of the stack with no layer, for an unknown cause. So the zero of these shifts is unsure by about that much, and those from the blank were mostly more negative than the measured ones.", "threshold_shift_of_all_cells_V": {"mean": -0.479, "standard_error": 0.072, "cells": 123, "mean_from_the_stack_with_no_layer": -0.195}, "r2SCAN": {"vacuum_step_hafnia_less_silica_eV": -0.455, "slab_gap_eV": 1.913, "highest_filled_state_shares": {"O": 0.95, "Si": 0.02, "Hf": 0.03, "Mo": 0.0, "Te": 0.0}, "lowest_empty_state_shares": {"O": 0.38, "Si": 0.01, "Hf": 0.01, "Mo": 0.59, "Te": 0.01}, "threshold_shift_V": -0.513, "largest_force_left_eV_per_angstrom": 0.084, "dopants": {"Mo": {"effective_coordination_number": 3.87, "oxygen_bond_angstrom": 1.785, "share_of_its_oxygens_on_Si": 0.36, "share_of_its_oxygens_on_Hf": 0.16}, "Te": {"effective_coordination_number": 2.97, "oxygen_bond_angstrom": 1.873, "share_of_its_oxygens_on_Si": 0.5, "share_of_its_oxygens_on_Hf": 0.17}}, "Si_O_Si_bridges": 40, "oxygens_on_one_Si": 16, "O_O_bonds": 0}, "structure_from_the_learned_potentials": {"cell_angstrom": [10.5, 10.5, 31.0], "elements": "O O O Si O O Si O O Si Si Si O O Si Si O Si O Si O Si Si Si O O Si O Si O O O Si Si O O Si O O Si O O Si O O O O O O O O O O Si O Si Si O O Si O O O O O O O O Si O O O O Hf Hf O O O O O O O O Hf Hf O O Hf O O O Hf O O O O Hf Hf O O O O Hf O Hf O O O Hf O Hf Hf O O O O O Hf Hf Hf O O O Hf Hf O O Hf O Hf O O O Hf O Hf O O O O Hf O Hf O Mo O Te O O O O O Mo Mo O O O O O O O O O Te Mo Mo O O O O Mo O O O", "tags": "011011110011110001000010000011011101011110111101000011001110011110001010212112212221211212111111112222111222212212111221122122111222221121122211111111111111111111111111111111", "positions_angstrom": [[9.99, 1.163, 5.508], [6.122, 1.868, 10.285], [4.683, 7.233, 16.396], [6.334, 0.602, 7.298], [10.151, 8.417, 9.521], [2.536, 0.56, 20.101], [5.902, 6.212, 16.806], [0.756, 0.59, 9.605], [8.33, 4.993, 8.0], [7.31, 4.896, 9.264], [10.247, 1.813, 9.373], [4.187, 8.858, 9.858], [7.83, 0.078, 11.316], [10.458, 2.872, 10.566], [10.016, 8.405, 7.888], [2.273, 7.023, 7.118], [2.165, 5.665, 6.22], [1.562, 9.816, 12.775], [5.89, 4.426, 8.584], [10.462, 2.546, 6.297], [2.137, 4.033, 8.289], [7.879, 7.685, 6.074], [0.088, 6.959, 18.301], [8.198, 4.75, 6.384], [9.816, 9.944, 7.388], [5.176, 10.099, 6.746], [4.969, 8.501, 6.968], [7.59, 0.715, 6.279], [4.67, 1.298, 10.771], [6.936, 6.307, 9.972], [8.616, 7.689, 7.512], [3.385, 1.48, 9.75], [9.187, 3.504, 11.391], [7.847, 0.981, 12.733], [2.608, 6.528, 8.643], [6.224, 7.575, 12.573], [9.007, 10.452, 6.063], [8.465, 2.442, 12.351], [2.153, 4.987, 10.924], [7.365, 0.882, 9.97], [8.829, 0.347, 13.836], [3.49, 7.952, 6.523], [0.597, 5.501, 11.221], [8.706, 7.709, 11.623], [8.667, 1.61, 9.439], [2.554, 8.549, 12.964], [8.546, 9.016, 5.311], [8.015, 4.054, 10.424], [6.987, 0.029, 8.663], [0.841, 7.789, 7.167], [8.214, 6.169, 5.541], [1.482, 3.083, 5.936], [4.206, 7.717, 10.999], [2.247, 0.366, 10.109], [6.249, 7.796, 6.23], [5.566, 3.624, 7.185], [1.883, 5.235, 9.315], [1.284, 10.455, 14.228], [2.717, 9.428, 9.461], [2.477, 4.132, 6.704], [10.492, 2.224, 7.88], [4.293, 2.002, 12.144], [2.274, 0.313, 11.727], [0.165, 9.458, 12.005], [9.978, 4.74, 12.106], [5.664, 2.043, 7.498], [4.088, 3.887, 6.557], [4.992, 8.235, 8.557], [10.185, 8.198, 11.131], [6.736, 4.058, 6.137], [0.275, 5.52, 9.584], [9.41, 3.754, 5.954], [3.619, 0.409, 23.675], [9.084, 0.373, 21.525], [2.207, 5.666, 24.16], [2.47, 3.842, 20.146], [2.504, 9.29, 22.043], [8.828, 2.168, 25.64], [8.829, 9.163, 25.641], [2.512, 5.614, 22.045], [1.092, 0.417, 23.875], [6.343, 3.918, 23.875], [0.77, 9.167, 25.687], [6.507, 5.525, 20.219], [10.123, 0.416, 25.267], [4.919, 10.139, 10.624], [2.762, 9.494, 18.282], [2.208, 9.166, 24.161], [5.039, 2.079, 21.72], [8.828, 5.668, 25.642], [6.724, 2.299, 15.224], [9.113, 3.895, 21.592], [7.727, 2.175, 21.963], [8.18, 9.055, 18.156], [7.693, 5.595, 22.012], [7.627, 0.467, 20.059], [3.584, 7.474, 21.608], [6.483, 2.266, 20.192], [8.871, 7.411, 23.683], [3.578, 9.164, 25.633], [8.871, 0.412, 23.684], [0.769, 2.167, 25.688], [1.213, 9.342, 19.982], [4.917, 5.956, 21.387], [1.164, 5.48, 20.34], [6.344, 0.419, 23.875], [3.618, 3.913, 23.677], [1.09, 3.916, 23.872], [4.871, 7.416, 25.262], [10.257, 5.637, 21.907], [7.459, 9.167, 24.168], [2.206, 2.167, 24.16], [7.732, 9.229, 21.994], [6.017, 2.166, 25.688], [5.242, 3.893, 20.042], [3.97, 2.589, 14.84], [10.473, 3.785, 20.057], [4.87, 0.415, 25.261], [10.123, 3.916, 25.266], [1.142, 2.191, 20.505], [2.509, 2.146, 22.067], [1.093, 7.416, 23.874], [6.344, 7.418, 23.877], [3.876, 3.93, 21.533], [4.871, 3.916, 25.261], [6.018, 5.666, 25.689], [7.369, 7.446, 20.237], [6.603, 9.25, 19.931], [5.018, 0.672, 19.554], [7.458, 2.167, 24.167], [3.576, 2.164, 25.631], [3.578, 5.668, 25.632], [0.771, 5.665, 25.687], [10.123, 7.415, 25.266], [10.256, 2.122, 21.961], [8.998, 7.328, 21.534], [3.62, 7.412, 23.676], [2.73, 1.798, 17.843], [0.004, 0.565, 19.974], [8.868, 3.915, 23.684], [7.458, 5.667, 24.169], [6.018, 9.168, 25.688], [3.892, 0.412, 21.58], [10.211, 8.991, 21.365], [5.253, 2.537, 13.74], [6.443, 2.356, 18.034], [7.206, 3.351, 16.661], [0.404, 8.541, 18.352], [4.402, 0.097, 16.434], [1.242, 5.868, 18.329], [6.957, 9.558, 15.853], [6.335, 0.965, 13.198], [5.362, 9.03, 16.265], [8.523, 8.252, 16.659], [9.513, 6.738, 17.082], [9.577, 9.103, 15.628], [5.603, 9.01, 18.084], [0.663, 7.037, 11.67], [9.861, 6.66, 19.748], [5.84, 4.693, 16.229], [2.115, 7.448, 20.288], [7.135, 7.058, 16.085], [10.017, 1.187, 16.5], [6.978, 7.943, 10.901], [10.289, 0.959, 14.843], [3.693, 0.456, 18.181], [0.06, 2.51, 14.254], [4.785, 8.82, 14.368], [3.933, 6.266, 13.576], [7.772, 3.906, 20.023], [4.259, 7.771, 12.979], [4.927, 9.06, 21.114], [5.741, 4.096, 13.296], [6.089, 6.11, 18.378]]}, "structure_after_r2SCAN": {"cell_angstrom": [10.5, 10.5, 31.0], "elements": "O O O Si O O Si O O Si Si Si O O Si Si O Si O Si O Si Si Si O O Si O Si O O O Si Si O O Si O O Si O O Si O O O O O O O O O O Si O Si Si O O Si O O O O O O O O Si O O O O Hf Hf O O O O O O O O Hf Hf O O Hf O O O Hf O O O O Hf Hf O O O O Hf O Hf O O O Hf O Hf Hf O O O O O Hf Hf Hf O O O Hf Hf O O Hf O Hf O O O Hf O Hf O O O O Hf O Hf O Mo O Te O O O O O Mo Mo O O O O O O O O O Te Mo Mo O O O O Mo O O O", "tags": "011011110011110001000010000011011101011110111101000011001110011110001010212112212221211212111111112222111222212212111221122122111222221121122211111111111111111111111111111111", "positions_angstrom": [[9.99, 1.163, 5.508], [6.199, 1.853, 10.325], [5.432, 6.938, 16.392], [6.334, 0.602, 7.298], [10.166, 8.407, 9.518], [3.362, 0.362, 20.116], [6.634, 5.895, 16.775], [0.856, 0.6, 9.581], [8.33, 4.993, 8.0], [7.31, 4.896, 9.264], [10.301, 1.783, 9.371], [4.26, 8.844, 9.91], [7.908, -0.01, 11.261], [10.482, 2.841, 10.568], [10.016, 8.405, 7.888], [2.273, 7.023, 7.118], [2.165, 5.665, 6.22], [1.655, 9.768, 12.756], [5.89, 4.426, 8.584], [10.462, 2.546, 6.297], [2.137, 4.033, 8.289], [7.879, 7.685, 6.074], [0.904, 6.829, 18.263], [8.198, 4.75, 6.384], [9.816, 9.944, 7.388], [5.176, 10.099, 6.746], [4.969, 8.501, 6.968], [7.59, 0.715, 6.279], [4.754, 1.292, 10.844], [6.958, 6.277, 10.027], [8.616, 7.689, 7.512], [3.476, 1.484, 9.811], [9.187, 3.449, 11.378], [7.917, 0.852, 12.694], [2.608, 6.528, 8.643], [6.312, 7.519, 12.67], [9.007, 10.452, 6.063], [8.509, 2.337, 12.327], [2.146, 4.949, 10.917], [7.413, 0.852, 9.965], [8.906, 0.134, 13.738], [3.49, 7.952, 6.523], [0.591, 5.456, 11.221], [8.738, 7.692, 11.627], [8.726, 1.547, 9.43], [2.676, 8.518, 12.89], [8.546, 9.016, 5.311], [8.026, 4.005, 10.398], [6.987, 0.029, 8.663], [0.841, 7.789, 7.167], [8.214, 6.169, 5.541], [1.482, 3.083, 5.936], [4.4, 7.692, 11.029], [2.327, 0.376, 10.148], [6.249, 7.796, 6.23], [5.566, 3.624, 7.185], [1.883, 5.232, 9.317], [1.394, 10.364, 14.23], [2.78, 9.41, 9.553], [2.477, 4.132, 6.704], [10.492, 2.224, 7.88], [4.413, 2.002, 12.227], [2.32, 0.348, 11.765], [0.263, 9.419, 11.974], [9.973, 4.687, 12.102], [5.664, 2.043, 7.498], [4.088, 3.887, 6.557], [4.992, 8.235, 8.557], [10.216, 8.168, 11.128], [6.736, 4.058, 6.137], [0.272, 5.506, 9.58], [9.41, 3.754, 5.954], [4.498, 0.246, 23.647], [9.926, 0.216, 21.486], [3.085, 5.502, 24.132], [3.328, 3.706, 20.128], [3.371, 9.117, 22.025], [9.706, 2.004, 25.611], [9.708, 9.0, 25.613], [3.374, 5.466, 22.011], [1.97, 0.253, 23.846], [7.221, 3.754, 23.847], [1.648, 9.004, 25.658], [7.368, 5.346, 20.18], [11.002, 0.252, 25.239], [4.987, 10.132, 10.675], [3.519, 9.401, 18.201], [3.086, 9.002, 24.132], [5.91, 1.904, 21.692], [9.707, 5.504, 25.614], [7.019, 2.03, 15.177], [9.975, 3.732, 21.552], [8.597, 1.991, 21.913], [8.763, 8.665, 17.922], [8.554, 5.418, 21.969], [8.45, 0.261, 20.002], [4.438, 7.312, 21.583], [7.328, 2.088, 20.157], [9.749, 7.247, 23.654], [4.456, 9.0, 25.605], [9.75, 0.248, 23.656], [1.647, 2.003, 25.66], [2.047, 9.172, 19.96], [5.775, 5.804, 21.326], [2.019, 5.329, 20.287], [7.222, 0.255, 23.846], [4.496, 3.75, 23.649], [1.968, 3.752, 23.844], [5.749, 7.252, 25.234], [11.124, 5.488, 21.86], [8.338, 9.004, 24.139], [3.084, 2.004, 24.131], [8.588, 9.065, 21.956], [6.895, 2.003, 25.66], [6.1, 3.723, 20.019], [4.201, 2.45, 14.974], [11.328, 3.633, 20.016], [5.749, 0.252, 25.232], [11.002, 3.752, 25.238], [2.0, 2.038, 20.459], [3.379, 1.994, 22.026], [1.971, 7.252, 23.846], [7.222, 7.254, 23.848], [4.73, 3.774, 21.508], [5.749, 3.752, 25.233], [6.896, 5.502, 25.661], [8.207, 7.277, 20.221], [7.436, 9.046, 19.895], [5.785, 0.543, 19.496], [8.336, 2.004, 24.138], [4.454, 2.001, 25.602], [4.456, 5.504, 25.603], [1.649, 5.502, 25.658], [11.001, 7.252, 25.238], [11.124, 1.97, 21.921], [9.851, 7.164, 21.506], [4.498, 7.248, 23.647], [3.377, 1.762, 18.027], [0.84, 0.409, 19.95], [9.746, 3.751, 23.656], [8.337, 5.503, 24.14], [6.896, 9.005, 25.66], [4.745, 0.248, 21.568], [11.059, 8.822, 21.338], [5.445, 2.412, 13.836], [7.199, 2.125, 17.999], [7.792, 3.036, 16.516], [1.184, 8.409, 18.35], [5.123, 0.084, 16.492], [2.087, 5.763, 18.293], [7.312, 8.955, 15.703], [6.405, 0.793, 13.152], [5.766, 8.804, 16.381], [9.134, 7.794, 16.47], [10.405, 6.579, 16.984], [9.935, 8.761, 15.308], [6.223, 8.785, 18.113], [0.672, 6.989, 11.672], [10.663, 6.484, 19.691], [6.377, 4.353, 16.35], [2.975, 7.3, 20.251], [7.944, 6.448, 15.919], [9.895, 0.8, 16.501], [6.984, 7.902, 10.968], [10.296, 0.686, 14.852], [4.401, 0.417, 18.204], [-0.016, 2.296, 14.389], [4.797, 8.656, 14.558], [3.987, 6.193, 13.584], [8.622, 3.719, 19.978], [4.361, 7.726, 13.086], [5.781, 8.906, 21.079], [5.948, 3.986, 13.477], [6.976, 5.952, 18.324]]}, "run_times": ["melt and quench of 2 cells with the learned potential PET-MAD, 64 runs (174 atoms): 2,649 to 7,517 s each on 4 vCPUs (AMD EPYC, Intel Xeon).", "r²SCAN relaxation, 128 runs (174 atoms): 119 to 996 s each on 16 vCPUs (AMD EPYC, Intel Xeon).", "HSE06 single point, 4 runs (174 atoms): 611 to 1,104 s each on 16 vCPUs (AMD EPYC, Intel Xeon)."]}